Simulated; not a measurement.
{"formula": "HgCd4Se5", "space_group": "R3m", "property": "Pockels effect", "method": {"name": "r²SCAN perturbation theory for χ⁽²⁾, the Raman tensors and the Born charges, and r²SCAN+rVV10 finite displacements for the vibrations at Γ, in a clamped cell at 0 K and at low optical frequency", "program": "The DFT code, with our own scripts for combining those by Veithen, Gonze and Ghosez's formula", "known_error": "The error of these figures isn't known, since our tests against measurement counted no such run."}, "notes": ["The values leave out spin–orbit coupling."], "caution": "Some of these results are doubtful; see the notes after them.", "values": {"largest_r_pm_per_V": null, "largest_n3r_pm_per_V": null, "largest_n3r_over_the_permittivity_along_the_field_pm_per_V": null}, "structure": {"cell": {"a": 4.322, "c": 52.879}, "sites": [["Hg", "3a", 0, 0, 0], ["Cd", "3a", 0, 0, 0.1997], ["Cd", "3a", 0, 0, 0.4], ["Cd", "3a", 0, 0, 0.5995], ["Cd", "3a", 0, 0, 0.7999], ["Se", "3a", 0, 0, 0.0503], ["Se", "3a", 0, 0, 0.2497], ["Se", "3a", 0, 0, 0.45], ["Se", "3a", 0, 0, 0.6494], ["Se", "3a", 0, 0, 0.8499]], "relaxed_in": "r²SCAN+rVV10", "starting_structure": "a calculated one from the Alexandria database"}, "ground_state": {"method": "r²SCAN+rVV10", "program": "dft", "energy_above_hull_meV_per_atom": 7, "magnetic_order": "none"}, "notes_on_the_results": {"notes": ["This run failed a check, so its figures are only in these notes, as calculated, and aren't given as values. In r²SCAN+rVV10 the least direct gap is only 0.48 eV, under our limit of 0.7 eV, below which a response of third order depends strongly on the gap, and may not be converged.", "The electrons' response keeps r²SCAN's own gap, which is about 0.5 eV on its k-mesh, though a mesh can miss the band edges. The cell is clamped, as above its acoustic resonances, so the part that a piezoelectric strain adds is left out.", "r in pm/V, with its electrons' and its ions' parts in brackets, and x along a and z along c: r₂₂ = +6.64 (+4.98, +1.66), r₃₃ = −6.21 (−5.29, −0.91), r₁₃ = +3.68 (+2.25, +1.43), r₅₁ = +3.16 (+2.39, +0.77), and symmetry gives the rest.", "The largest coefficient for any polarisation of the light and direction of the field is 8.34 pm/V, for light polarised at θ = 74° from z and φ = −30° from x, and a field at θ = 69° from z and φ = −30° from x. The clamped permittivity along that field is 12.7.", "Of that coefficient, taken as positive, the electrons give +6.09 pm/V and the ions +2.26. The ions' largest parts come from the vibrations at 18 cm⁻¹ (+0.77 pm/V, with its kinetic energy 55% on Hg, 26% on Se and 19% on Cd), 137 cm⁻¹ (+0.48 pm/V, with 77% on Se and 21% on Hg) and 168 cm⁻¹ (+0.35 pm/V, with 60% on Se and 40% on Cd).", "The electrons' refractive index n at low frequency is 2.810 for light polarised across c and 2.725 along it. A field E changes the refractive index n by −n³rE/2.", "The product n³r reaches 184 pm/V, for about the same light and field as r.", "The ratio of n³r to the clamped permittivity along the field reaches 14.6 pm/V, for about the same light and field as r.", "The remaining notes are on the crystal's structure and ground state.", "In r²SCAN+rVV10, a gap as narrow as this crystal's is often half the real one, or less."]}, "run_times": {"this_property": ["r²SCAN DFPT Raman tensors and χ⁽²⁾ with their ground state (10 atoms, 49 k-points, 392-point k-mesh for the density and further k-points of its own for the field's response): 29 min on 16 vCPUs (AMD EPYC).", "r²SCAN+rVV10 finite-difference Γ-point phonons with their ground state (10 atoms, 169 k-points): 2.4 min on 16 vCPUs (AMD EPYC).", "r²SCAN DFPT permittivity and Born charges with their ground state (10 atoms, 169 k-points, further k-points of its own for the field's response): 67 s on 16 vCPUs (AMD EPYC).", "Together these used 8.6 vCPU-hours."]}}